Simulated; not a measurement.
{"formula": "Cu2GaBS4", "space_group": "I-4", "property": "point defect", "of": {"defect": "B vacancy"}, "method": {"name": "r²SCAN supercell at one k-point, searched from several starting structures in PBEsol, corrected for its size, and set against HSE06's band edges", "program": "VASP 6.6.1, with our DFT code for the band edges and the permittivity, and pydefect 0.10.1 for the correction", "known_error": "This sort of defect wasn't checked systematically, but donors' levels deeper than 0.1 eV were 0.4 eV from measured ones on average, and anion vacancies' 0.6 eV; formation energies were 0.5 eV off for Schottky and Frenkel pairs, nearly all in halides, and a like calculation of neutral oxygen vacancies was 0.8 eV off."}, "notes": ["Charges from +1 to −3 were calculated, in a supercell of 48 atoms whose images lie 9.5 Å apart. There, at one mean-value k-point, away from Γ, VASP relaxed 23 defect structures with PBEsol, and then, with r²SCAN, the best at each charge that the defect held. A relaxation stops, often at its first step in the second functional, once it is predicted to gain under 4 meV more in the first or 8 meV in the second, and that gain is counted. One that runs out of steps may have up to 50 meV left. The size correction (after Kumagai and Oba) uses a static permittivity of 9.4 to 9.7 by axis.", "At a charge of −1 or above, the vacancy's holes can bond the anions around it in many ways. So further starting structures brought those anions together, or moved one towards the empty site. The most promising new structures, if any, were also relaxed in r²SCAN, and count where it finds them clearly lower. A still lower one isn't ruled out.", "The remaining notes are on the crystal's structure and ground state.", "r²SCAN puts Cu's and Ag's filled d levels too high, so such a compound's gap is typically 0.6 to 1.1 eV too narrow, and can close."], "caution": "Some of these results are doubtful; see the notes after them.", "structure": {"cell": {"a": 5.138, "c": 9.851}, "sites": [["Cu", "2a", 0, 0, 0], ["Cu", "2c", 0, 0.5, 0.25], ["Ga", "2b", 0, 0, 0.5], ["B", "2d", 0, 0.5, 0.75], ["S", "8g", 0.2185, 0.2778, 0.8627]], "relaxed_in": "r²SCAN", "starting_structure": "a calculated one from the Open Quantum Materials Database"}, "values": {"host_band_gap_eV": 3.08, "stable_charges": null, "transition_levels": [{"charges": "0/-1", "above_valence_band_eV": null, "below_conduction_band_eV": null}, {"charges": "-1/-2", "above_valence_band_eV": null, "below_conduction_band_eV": null}, {"charges": "-2/-3", "above_valence_band_eV": null, "below_conduction_band_eV": null}], "formation_energy_with_fermi_level_at_valence_band_top_eV": {"0": null, "-1": null, "-2": null, "-3": 5.81}, "formation_energy_with_fermi_level_in_mid_gap_eV": null, "growth_for_these_energies": {"favours_the_defect": "most", "chemical_potentials_from_elements_at_0_K_eV": {"B": -0.71}, "in_equilibrium_with": ["the phases into which the crystal would decompose, in its place", "solid CuBS₂ from the Materials Project", "solid B₂S₃ from our own calculations", "solid Cu₃BS₄ from Alexandria"]}, "opposite_growth": {"chemical_potentials_from_elements_at_0_K_eV": {"B": -0.3}, "in_equilibrium_with": ["the phases into which the crystal would decompose, in its place", "solid CuBS₂ from the Materials Project", "solid CuB₄S₂ from our own calculations"], "adds_to_formation_energy_eV": 0.41}, "unpaired_electrons": {"0": 1, "-1": 2, "-2": 1, "-3": 0}}, "ground_state": {"method": "r²SCAN", "program": "our DFT code", "energy_above_hull_meV_per_atom": 9, "magnetic_order": "none"}, "notes_on_the_results": {"notes": ["Aligned by the mean electrostatic potential, HSE06's valence-band top lies 0.71 eV below r²SCAN's, and its conduction-band bottom 0.16 eV above r²SCAN's, whose gap is 2.20 eV with the supercell's settings. Unless it is said below, a deep level stays put while those edges move, so its depth changes by that edge's shift.", "At a charge of 0 the hole has a wide orbital made of the band's own states, so that hole's energy is counted from the valence-band top, and moves with it from r²SCAN to HSE06. It isn't clear whether one of its orbitals shifts with a band edge from r²SCAN to HSE06, which leaves its donor level and its acceptor level unsettled.", "At a charge of −3, its 4 nearest S (at first 1.95 Å away) move about 0.1 Å outwards. At a charge of −2, with one unpaired electron and 56% of the atoms' spin on two S and five Cu, its 4 nearest S (at first 1.95 Å away) move about 0.1 Å outwards. At a charge of −1, with two unpaired electrons, its 4 nearest S (at first 1.95 Å away) move about 0.1 Å outwards. At a charge of 0, with one unpaired electron, its 4 nearest S (at first 1.95 Å away) move about 0.1 Å outwards.", "These energies put the crystal 9 meV per atom above its competing phases of other formulas, which is within the functional's error, so it is taken as level with them, which narrows the chemical potentials' range or fixes them.", "The following capture's numbers are only for information, and aren't settled, since the energy of one of its two charges isn't. At a charge of −1 the defect can capture an electron from the conduction-band bottom, which frees 1.65 eV. The atoms then move, by 0.9 amu^½ Å in mass-weighted distance, and give 0.09 eV to phonons, so the emission peaks at 1.57 eV. Of that relaxation, 0.05 eV is the correction for the cell's size, mostly for the ions' polarisation beyond it. The motion and its forces are only those within the cell. They relax too little within the cell for the phonons' energy to be told from noise, but by a classical estimate the band is 0.16 eV wide at half its height at 300 K. As it came, that energy is 33 meV, for a Huang–Rhys factor of 2.6, which is only for information. The two states' parabolas cross 7.1 eV up, which is the classical barrier to capture without light. Any error in HSE06's gap passes into these energies. With so little relaxation the barrier can't be told from noise either. In our tests in GaN, this method's emission peaks were 0.15 to 0.9 eV too low.", "This method gives each carrier all of its band edge's move from r²SCAN to HSE06, or none of it, though a carrier may really take a part. Carriers that several atoms near the defect share are given none, which may leave the calculated state too low at a charge of +1, 0, −1 and −2. Carriers in a wide orbital are given all of it, which raises the calculated state by 1.4 eV at a charge of +1, and may be too much. So the energy at a charge of +1, 0, −1 or −2 turns on that, and isn't settled. That leaves the list of stable charges, the formation energy in mid-gap and the levels (0/−1), (−1/−2) and (−2/−3) unsettled.", "These further numbers aren't settled. At a charge of −2 the search for a trapped hole found one that is bound by 0.88 eV, but only 20% of it lies on its leading atom. The distortion that traps the hole costs 0.77 eV, so that its light would peak at 1.44 eV.", "These numbers aren't settled, and are only for information. The charges that came out stable are 0, −1, −2 and −3. With the Fermi level at the valence-band top, the formation energy came out at 3.38 eV at a charge of +1, 2.37 eV at 0, 2.52 eV at −1 and 3.94 eV at −2. Counted from the valence-band top, the runs put the level (0/−1) at 0.15 eV, the level (−1/−2) at 1.43 eV and the level (−2/−3) at 1.86 eV. In mid-gap the formation energy came out at 0.86 eV.", "With the Fermi level less than 1.14 eV below the conduction-band bottom its energy is below zero, so it would form until it had pushed the Fermi level back.", "The size correction reaches 2.4 eV, so the energy at a charge of −3 is less sure. Each charge's spin was chosen at a k-point that splits degenerate levels, and in PBEsol unless another came close there, so a higher one may be the true one. HSE06 often makes so wide a gap too narrow, by a few tenths of an eV or, in the widest, by over 2 eV, so levels may lie further from one edge or both than is given, and one just inside the true gap may be missed. The edges' error also passes into the formation energies of charged states, and of those with a shallow or localised carrier."]}, "run_times": {"this_property": ["Our DFT code, r²SCAN single point (8 atoms, 75 k-points): 9 s on 4 vCPUs (AMD EPYC).", "Our DFT code, HSE06 single point with band energies (8 atoms, 75 k-points, bands at 5 k-points): 46 s on 16 vCPUs (AMD EPYC).", "Our DFT code, r²SCAN single point with band energies (8 atoms, 128 k-points, bands at 4 k-points): 9 s on 4 vCPUs (AMD EPYC).", "Our DFT code, r²SCAN DFPT Γ-point phonons, permittivity and Born charges with their ground state (8 atoms, 128 k-points, further k-points of its own for the field's response): 21 s on 16 vCPUs (AMD EPYC).", "pydefect, finite-size charge corrections, 30 runs: 2 to 3 s each on 4 vCPUs (AMD EPYC), summing to 68 s.", "Its runs, timed or not, include those on the perfect crystal, and any on an element, but not those behind its hull of competing phases."]}}